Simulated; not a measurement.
{"formula": "RbAgUSe3", "space_group": "Cmcm", "property": "a calculation that gave no result", "of": {"calculation": "harmonic phonons", "settings": {"functional": "r2SCAN", "listed": true}}, "method": {"name": "harmonic phonons, for the crystal as relaxed in r²SCAN+rVV10", "program": "dft"}, "notes": ["The remaining notes are on the crystal's structure and ground state.", "A partly filled 5f shell has several states in r²SCAN, and a calculation can end in one that is up to 0.1 eV per atom above the lowest, with another gap and another ranking of the magnetic orders.", "The ground state's moments on uranium are the spins alone, without the orbital moments that spin–orbit coupling brings. The real moments on uranium, and their order, may be quite different, or they may vanish.", "r²SCAN puts the filled 5f levels of uranium too high and the empty ones too low, so the real gap may be much wider than r²SCAN's.", "With spin–orbit coupling a gap in r²SCAN+rVV10 is usually too narrow, so it needn't be nearer the real one than the gap without.", "r²SCAN+rVV10 can choose the wrong magnetic order, or give one to a crystal that really has none."], "caution": "Some of these results are doubtful; see the notes after them.", "structure": {"cell": {"a": 4.262, "b": 14.759, "c": 10.844}, "sites": [["Rb", "4c", 0, 0.2536, 0.25], ["Ag", "4c", 0, 0.5424, 0.25], ["U", "4a", 0, 0, 0], ["Se", "4c", 0, 0.9352, 0.25], ["Se", "8f", 0, 0.3731, 0.5408]], "relaxed_in": "r²SCAN+rVV10", "starting_structure": "a measured one from the Crystallography Open Database"}, "ground_state": {"method": "r²SCAN+rVV10", "program": "dft", "energy_above_hull_meV_per_atom": 0, "magnetic_order": "ferromagnetic", "kind_of_order_is_decided_in_this_method": false}, "notes_on_the_results": {"notes": ["The spectrum isn't settled, since shifts of the atoms by about 0.003 Å changed the energy or the moments by more than harmonic forces allow.", "The remaining notes are on the crystal's structure and ground state.", "The magnetic order is undecided, since the lowest states are too close to rank with confidence.", "The magnetic order is in doubt, since the runs that ranked the orders may have filled the orbitals differently."]}, "run_times": {"this_calculation": ["r²SCAN+rVV10 single point (12 atoms, 192 k-points, spin-polarised): 10 min on 16 vCPUs (AMD EPYC).", "r²SCAN+rVV10 single point, 14 runs (12 atoms, 192 k-points, spin-polarised): 16 to 23 min each on 32 vCPUs (AMD EPYC), summing to 4.5 h.", "Together these used 147 vCPU-hours."]}}